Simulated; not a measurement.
{"material": "amorphous AlTaO₄ on Ge", "family": "amorphous insulators on silicon, germanium and other cubic channels", "design": {"channel": "Ge", "host": "Ta", "guest": "Al", "share": 0.5, "nitrogen": 0}, "what": "one periodic stack of amorphous AlTaO₄ and Ge(001), with two interfaces", "formula": "Al22Ta22Ge88O104", "method": "A stack is periodic, with two abrupt interfaces on Ge(001), and has no native oxide, interlayer, hydrogen or fixed charge. The insulator has just enough extra anions to take the electrons of the faces' cut bonds. The insulator was melted and quenched between the faces by the learned potential PET-MAD, with every mass set to 25 u, under restraints that keep the channel whole, its back bonds free of anions, the anions apart and the film unpolarised. Then r²SCAN relaxed it for up to about eight steps at one k-point, with the channel's inner planes held, and lined up the two sides by the potentials at their atoms. The insulator's edges are medians over 6 cells of the glass alone, which PET-MAD quenched and r²SCAN relaxed. They are from PBE0 with 1/ε∞ of exact exchange, in one snapshot of PET-MAD's zero-point and 300 K vibrations. The channel's edges are HSE06's at r²SCAN's lattice, with the valence edge raised as spin–orbit coupling raises r²SCAN's. The code is our DFT code, but for the channel's lattice and spin–orbit shift and the glass's ε∞, which are VASP's.", "check_against_measurements": {"summary": "This method failed its check, against internal photoemission from one group on 12 channels and photoemission from seven groups on silicon. Between channels, a change in the insulator's conduction edge over the channel's valence edge was 0.68 eV off (root mean square), where 0.5 was allowed and predicting no change gives 0.70. A change of insulator was 0.69 eV off for electrons, against 0.64, and 0.87 for holes, against 0.92. Without silica, both were about twice as far off as predicting no change. Against internal photoemission, the conduction edges of insulators other than silica lay 0.5 eV too low on silicon, on average, and 0.5 eV too high on germanium. Barriers for holes were 0.7 eV too high on average, and Al₂O₃'s and HfO₂'s on silicon 0.9 to 2.3 eV too high. Nine of the alloy channels weren't compared, SiGe among them. The channel's gap, which the barrier for electrons subtracts, is unchecked, as are the density, the permittivity and the bonds.", "properties": {}}, "caveats": ["The potential feels no long-range field, and it sets where the ions near the interface end up, and so the interface's dipole. Melting eight pairs again in r²SCAN moved their mean barriers by up to 0.7 eV, and the standard errors leave that out.", "A stack has a gap if r²SCAN gives it over 0.3 eV at its one k-point. The others are averaged in, and the mean is unsound if they are the majority.", "By our own rule, a cell is partly crystallised if its cations' strongest Bragg peak is over half a perfect crystal's. Glassy ones have 0.15 to 0.4 of it, and some lie between.", "The hybrid's gaps of these glasses can miss those of real films by about 2 eV either way. Silica's is 9.9 eV against a measured 8.9 (Afanas'ev and Stesmans, 2000)."], "against_photoemission": "This very pair wasn't compared. In the check's Al₂O₃ on Ge, the insulator's conduction edge over the channel's valence edge is 0.58 eV above one group's measured value, and the barrier for holes is 0.48 eV above what follows from that group's gap of the insulator. This design may miss by another amount.", "this_stack": {"electron_barrier_ev": 1.889, "hole_barrier_ev": 3.854, "r2scan_gap_at_one_k_point_ev": 0.707}, "mean_of_all_stacks": {"electron_barrier_ev": 2.208, "hole_barrier_ev": 3.535, "percent_with_a_gap": 80.0}, "partly_crystallised": false, "strongest_bragg_peak_of_the_cations": 0.207, "mean_atom_of_the_channel_faces": {"bonds_to_insulator_anions": 2.0, "bonds_to_insulator_cations": 0.062, "bonds_along_the_face": 0.0, "share_with_under_four_bonds": 0.0}, "largest_force_left_ev_angstrom": 0.104, "quench_ps": 13.8, "structure_from_learned_potential": {"lattice_angstrom": [[11.361, 0.0, 0.0], [0.0, 11.361, 0.0], [0.0, 0.0, 32.467]], "sites_fractional": [["Ge", 0.9853, 0.0083, 0.4414], ["Ge", 0.2689, 0.2602, 0.4407], ["Ge", 0.0048, 0.4613, 0.4374], ["Ge", 0.2759, 0.7667, 0.4389], ["Ge", 0.4842, 0.9827, 0.437], ["Ge", 0.7755, 0.27, 0.4442], ["Ge", 0.485, 0.4699, 0.4335], ["Ge", 0.7726, 0.7316, 0.4414], ["Ge", 0.132, 0.3546, 0.3914], ["Ge", 0.3768, 0.1239, 0.3949], ["Ge", 0.1167, 0.8731, 0.3995], ["Ge", 0.381, 0.6241, 0.3938], ["Ge", 0.6329, 0.3641, 0.395], ["Ge", 0.8652, 0.1251, 0.3948], ["Ge", 0.6345, 0.8685, 0.3983], ["Ge", 0.8988, 0.6155, 0.3953], ["Ge", 0.9949, 0.2436, 0.3498], ["Ge", 0.2458, 0.9981, 0.3532], ["Ge", 0.0041, 0.7514, 0.351], ["Ge", 0.2483, 0.499, 0.3513], ["Ge", 0.5012, 0.2476, 0.3507], ["Ge", 0.7456, 0.9979, 0.3515], ["Ge", 0.5057, 0.7513, 0.3513], ["Ge", 0.7536, 0.501, 0.3526], ["Ge", 0.125, 0.125, 0.3062], ["Ge", 0.375, 0.375, 0.3062], ["Ge", 0.125, 0.625, 0.3062], ["Ge", 0.375, 0.875, 0.3062], ["Ge", 0.625, 0.125, 0.3062], ["Ge", 0.875, 0.375, 0.3062], ["Ge", 0.625, 0.625, 0.3062], ["Ge", 0.875, 0.875, 0.3062], ["Ge", 0.0, 0.0, 0.2624], ["Ge", 0.25, 0.25, 0.2624], ["Ge", 0.0, 0.5, 0.2624], ["Ge", 0.25, 0.75, 0.2624], ["Ge", 0.5, 0.0, 0.2624], ["Ge", 0.75, 0.25, 0.2624], ["Ge", 0.5, 0.5, 0.2624], ["Ge", 0.75, 0.75, 0.2624], ["Ge", 0.125, 0.375, 0.2187], ["Ge", 0.375, 0.125, 0.2187], ["Ge", 0.125, 0.875, 0.2187], ["Ge", 0.375, 0.625, 0.2187], ["Ge", 0.625, 0.375, 0.2187], ["Ge", 0.875, 0.125, 0.2187], ["Ge", 0.625, 0.875, 0.2187], ["Ge", 0.875, 0.625, 0.2187], ["Ge", 0.0, 0.25, 0.175], ["Ge", 0.25, 0.0, 0.175], ["Ge", 0.0, 0.75, 0.175], ["Ge", 0.25, 0.5, 0.175], ["Ge", 0.5, 0.25, 0.175], ["Ge", 0.75, 0.0, 0.175], ["Ge", 0.5, 0.75, 0.175], ["Ge", 0.75, 0.5, 0.175], ["Ge", 0.125, 0.125, 0.1312], ["Ge", 0.375, 0.375, 0.1312], ["Ge", 0.125, 0.625, 0.1312], ["Ge", 0.375, 0.875, 0.1312], ["Ge", 0.625, 0.125, 0.1312], ["Ge", 0.875, 0.375, 0.1312], ["Ge", 0.625, 0.625, 0.1312], ["Ge", 0.875, 0.875, 0.1312], ["Ge", 0.9983, 0.0045, 0.0862], ["Ge", 0.2506, 0.2513, 0.0848], ["Ge", 0.0025, 0.4995, 0.0879], ["Ge", 0.2432, 0.7593, 0.0881], ["Ge", 0.5015, 0.0043, 0.084], ["Ge", 0.7532, 0.2475, 0.0914], ["Ge", 0.4955, 0.507, 0.089], ["Ge", 0.7388, 0.7615, 0.086], ["Ge", 0.1255, 0.3776, 0.0407], ["Ge", 0.3867, 0.1422, 0.0398], ["Ge", 0.1229, 0.8861, 0.0413], ["Ge", 0.376, 0.6402, 0.047], ["Ge", 0.6356, 0.3831, 0.0544], ["Ge", 0.8719, 0.1326, 0.0446], ["Ge", 0.6275, 0.889, 0.0345], ["Ge", 0.873, 0.6336, 0.0507], ["Ge", 0.9694, 0.2784, 0.9991], ["Ge", 0.2718, 0.9955, 0.0009], ["Ge", 0.9947, 0.7434, 0.0035], ["Ge", 0.2234, 0.5446, 0.0056], ["Ge", 0.534, 0.2767, 0.0031], ["Ge", 0.7327, 0.0558, 0.9938], ["Ge", 0.4779, 0.7684, 0.9962], ["Ge", 0.7696, 0.4897, 0.0111], ["O", 0.8489, 0.6322, 0.6029], ["Al", 0.9333, 0.0951, 0.9186], ["Ta", 0.0298, 0.1691, 0.8294], ["O", 0.6653, 0.5391, 0.902], ["Al", 0.1166, 0.6118, 0.5761], ["Ta", 0.7437, 0.5003, 0.8552], ["Al", 0.4983, 0.2401, 0.7075], ["O", 0.6996, 0.9224, 0.5409], ["O", 0.4209, 0.4458, 0.8013], ["O", 0.3118, 0.8919, 0.8075], ["O", 0.2058, 0.5956, 0.881], ["O", 0.821, 0.0434, 0.9502], ["Ta", 0.5984, 0.6098, 0.5079], ["O", 0.8032, 0.3067, 0.7234], ["O", 0.6579, 0.0202, 0.623], ["O", 0.6651, 0.6221, 0.4539], ["Al", 0.866, 0.6728, 0.5448], ["Al", 0.8371, 0.8929, 0.5227], ["Ta", 0.934, 0.8128, 0.8974], ["O", 0.3798, 0.6517, 0.7438], ["O", 0.4018, 0.6806, 0.8409], ["Ta", 0.6952, 0.4309, 0.7112], ["Al", 0.8499, 0.6252, 0.778], ["Ta", 0.1445, 0.0632, 0.594], ["O", 0.571, 0.3235, 0.7479], ["O", 0.4371, 0.5073, 0.9071], ["Al", 0.8498, 0.2568, 0.538], ["Al", 0.5312, 0.3321, 0.8026], ["Al", 0.2118, 0.7741, 0.6262], ["O", 0.0021, 0.9588, 0.9039], ["O", 0.1534, 0.1706, 0.8738], ["O", 0.3568, 0.3877, 0.4387], ["O", 0.3598, 0.0589, 0.8747], ["O", 0.939, 0.9937, 0.7198], ["O", 0.6715, 0.5728, 0.9827], ["O", 0.0822, 0.1218, 0.4545], ["Al", 0.3109, 0.1922, 0.8493], ["O", 0.8643, 0.3867, 0.9836], ["O", 0.908, 0.8155, 0.5646], ["O", 0.4762, 0.0586, 0.7732], ["O", 0.9995, 0.5969, 0.5417], ["O", 0.5042, 0.0152, 0.9309], ["Al", 0.3995, 0.8383, 0.8478], ["Ta", 0.064, 0.5259, 0.8538], ["O", 0.8679, 0.4011, 0.563], ["O", 0.0001, 0.0795, 0.617], ["O", 0.6344, 0.3693, 0.5905], ["O", 0.0225, 0.2068, 0.9501], ["O", 0.299, 0.7695, 0.671], ["Ta", 0.7563, 0.4889, 0.6017], ["O", 0.3628, 0.8908, 0.451], ["O", 0.4316, 0.8863, 0.5546], ["O", 0.0863, 0.6179, 0.0038], ["Ta", 0.825, 0.0616, 0.6218], ["Ta", 0.6235, 0.9955, 0.75], ["Al", 0.923, 0.7633, 0.6211], ["O", 0.1356, 0.4548, 0.5742], ["O", 0.5335, 0.7674, 0.5009], ["O", 0.545, 0.3496, 0.6708], ["O", 0.5467, 0.7814, 0.6524], ["O", 0.0059, 0.2693, 0.527], ["O", 0.8285, 0.1502, 0.6695], ["O", 0.1883, 0.5717, 0.8064], ["O", 0.7316, 0.5809, 0.5409], ["Ta", 0.3455, 0.5871, 0.7956], ["Al", 0.4105, 0.3541, 0.9226], ["Ta", 0.337, 0.6442, 0.908], ["O", 0.3047, 0.318, 0.8822], ["Ta", 0.8912, 0.1629, 0.7252], ["O", 0.7878, 0.8413, 0.8755], ["O", 0.5209, 0.2502, 0.9098], ["O", 0.4645, 0.2155, 0.8317], ["O", 0.2432, 0.0399, 0.9503], ["Al", 0.1106, 0.1734, 0.5038], ["O", 0.2702, 0.6024, 0.9577], ["O", 0.8177, 0.1472, 0.5735], ["O", 0.4054, 0.9901, 0.6498], ["O", 0.073, 0.4684, 0.4846], ["O", 0.6131, 0.5712, 0.6159], ["O", 0.376, 0.3918, 0.5937], ["O", 0.5636, 0.0983, 0.6996], ["Ta", 0.1882, 0.2977, 0.7019], ["O", 0.7813, 0.5285, 0.7435], ["O", 0.1292, 0.0531, 0.5381], ["O", 0.7534, 0.6287, 0.8208], ["O", 0.6828, 0.0693, 0.8639], ["O", 0.6978, 0.903, 0.7047], ["O", 0.5008, 0.3985, 0.9685], ["O", 0.966, 0.2493, 0.7772], ["Al", 0.3572, 0.966, 0.9226], ["O", 0.3418, 0.2382, 0.7128], ["Al", 0.5604, 0.9187, 0.5227], ["O", 0.4087, 0.5596, 0.6541], ["O", 0.7571, 0.2354, 0.4958], ["O", 0.2561, 0.698, 0.5786], ["Ta", 0.8636, 0.8503, 0.7083], ["O", 0.9015, 0.4795, 0.87], ["O", 0.0046, 0.6941, 0.8659], ["O", 0.869, 0.394, 0.4514], ["O", 0.6718, 0.9042, 0.7935], ["O", 0.8676, 0.7655, 0.7571], ["O", 0.0745, 0.7051, 0.6176], ["O", 0.535, 0.0234, 0.4851], ["Al", 0.5672, 0.5414, 0.9443], ["O", 0.0555, 0.2011, 0.7033], ["Ta", 0.5326, 0.1065, 0.8832], ["Ta", 0.3759, 0.741, 0.5375], ["O", 0.2383, 0.1517, 0.8012], ["Ta", 0.3157, 0.0246, 0.7752], ["O", 0.2783, 0.3191, 0.9566], ["O", 0.9679, 0.5324, 0.7944], ["O", 0.9146, 0.9777, 0.4881], ["O", 0.6594, 0.3832, 0.8276], ["O", 0.5855, 0.5747, 0.7073], ["Ta", 0.4648, 0.6729, 0.6893], ["O", 0.8241, 0.7517, 0.4949], ["O", 0.4902, 0.6853, 0.9493], ["O", 0.2187, 0.2057, 0.603], ["Al", 0.0171, 0.4322, 0.5343], ["O", 0.1421, 0.4028, 0.7417], ["O", 0.3332, 0.8217, 0.8985], ["O", 0.9282, 0.7335, 0.6769], ["O", 0.8599, 0.9026, 0.6395], ["O", 0.0878, 0.3689, 0.829], ["O", 0.2423, 0.2452, 0.4932], ["O", 0.0906, 0.4278, 0.9066], ["O", 0.9353, 0.7593, 0.9525], ["Ta", 0.1615, 0.2885, 0.9177], ["Al", 0.3351, 0.9108, 0.6897], ["O", 0.921, 0.1751, 0.8723], ["O", 0.3663, 0.8754, 0.9806], ["O", 0.2495, 0.989, 0.7247], ["O", 0.276, 0.7144, 0.4919], ["O", 0.4726, 0.8801, 0.7175], ["O", 0.7717, 0.4471, 0.6584], ["O", 0.1976, 0.9241, 0.6183], ["O", 0.7522, 0.0979, 0.7546], ["O", 0.531, 0.9034, 0.8574], ["O", 0.5201, 0.4785, 0.4877], ["O", 0.4707, 0.6131, 0.551], ["Al", 0.0313, 0.3968, 0.779], ["Ta", 0.5586, 0.9481, 0.6608], ["O", 0.643, 0.18, 0.9828], ["Al", 0.2294, 0.3596, 0.6023], ["O", 0.1928, 0.385, 0.6549], ["Ta", 0.5086, 0.4392, 0.6218], ["Al", 0.6799, 0.92, 0.8474], ["O", 0.021, 0.0238, 0.8128]]}, "structure_after_r2scan": {"lattice_angstrom": [[11.361, 0.0, 0.0], [0.0, 11.361, 0.0], [0.0, 0.0, 32.467]], "sites_fractional": [["Ge", 0.985, 0.0029, 0.4386], ["Ge", 0.2658, 0.2623, 0.4385], ["Ge", 0.996, 0.4559, 0.4338], ["Ge", 0.2819, 0.7723, 0.4357], ["Ge", 0.4943, 0.9842, 0.4372], ["Ge", 0.7714, 0.2647, 0.4393], ["Ge", 0.479, 0.4656, 0.43], ["Ge", 0.764, 0.7315, 0.4379], ["Ge", 0.1295, 0.3541, 0.3898], ["Ge", 0.3818, 0.1254, 0.3963], ["Ge", 0.1196, 0.8724, 0.3986], ["Ge", 0.3817, 0.6251, 0.3929], ["Ge", 0.6282, 0.3619, 0.3929], ["Ge", 0.866, 0.1201, 0.3929], ["Ge", 0.6349, 0.8705, 0.3965], ["Ge", 0.8973, 0.6182, 0.395], ["Ge", 0.9942, 0.2417, 0.3483], ["Ge", 0.2493, 0.0003, 0.3531], ["Ge", 0.0042, 0.752, 0.3501], ["Ge", 0.2479, 0.4989, 0.3505], ["Ge", 0.4988, 0.2464, 0.349], ["Ge", 0.7457, 0.9974, 0.3493], ["Ge", 0.5056, 0.751, 0.3501], ["Ge", 0.7523, 0.5006, 0.352], ["Ge", 0.125, 0.125, 0.3062], ["Ge", 0.375, 0.375, 0.3062], ["Ge", 0.125, 0.625, 0.3062], ["Ge", 0.375, 0.875, 0.3062], ["Ge", 0.625, 0.125, 0.3062], ["Ge", 0.875, 0.375, 0.3062], ["Ge", 0.625, 0.625, 0.3062], ["Ge", 0.875, 0.875, 0.3062], ["Ge", 0.0, 0.0, 0.2624], ["Ge", 0.25, 0.25, 0.2624], ["Ge", 0.0, 0.5, 0.2624], ["Ge", 0.25, 0.75, 0.2624], ["Ge", 0.5, 0.0, 0.2624], ["Ge", 0.75, 0.25, 0.2624], ["Ge", 0.5, 0.5, 0.2624], ["Ge", 0.75, 0.75, 0.2624], ["Ge", 0.125, 0.375, 0.2187], ["Ge", 0.375, 0.125, 0.2187], ["Ge", 0.125, 0.875, 0.2187], ["Ge", 0.375, 0.625, 0.2187], ["Ge", 0.625, 0.375, 0.2187], ["Ge", 0.875, 0.125, 0.2187], ["Ge", 0.625, 0.875, 0.2187], ["Ge", 0.875, 0.625, 0.2187], ["Ge", 0.0, 0.25, 0.175], ["Ge", 0.25, 0.0, 0.175], ["Ge", 0.0, 0.75, 0.175], ["Ge", 0.25, 0.5, 0.175], ["Ge", 0.5, 0.25, 0.175], ["Ge", 0.75, 0.0, 0.175], ["Ge", 0.5, 0.75, 0.175], ["Ge", 0.75, 0.5, 0.175], ["Ge", 0.125, 0.125, 0.1312], ["Ge", 0.375, 0.375, 0.1312], ["Ge", 0.125, 0.625, 0.1312], ["Ge", 0.375, 0.875, 0.1312], ["Ge", 0.625, 0.125, 0.1312], ["Ge", 0.875, 0.375, 0.1312], ["Ge", 0.625, 0.625, 0.1312], ["Ge", 0.875, 0.875, 0.1312], ["Ge", 0.9989, 0.0022, 0.0861], ["Ge", 0.2505, 0.249, 0.0845], ["Ge", 0.0025, 0.4976, 0.0875], ["Ge", 0.2441, 0.7572, 0.0875], ["Ge", 0.5014, 0.0019, 0.0834], ["Ge", 0.7529, 0.247, 0.0909], ["Ge", 0.4963, 0.505, 0.0887], ["Ge", 0.7401, 0.7582, 0.0857], ["Ge", 0.1214, 0.3706, 0.039], ["Ge", 0.3839, 0.1362, 0.0382], ["Ge", 0.1189, 0.8795, 0.0399], ["Ge", 0.3724, 0.6336, 0.0455], ["Ge", 0.6328, 0.3788, 0.0525], ["Ge", 0.8695, 0.1275, 0.0439], ["Ge", 0.6239, 0.8817, 0.0328], ["Ge", 0.8687, 0.6254, 0.0492], ["Ge", 0.9641, 0.27, 0.9971], ["Ge", 0.2685, 0.9877, 0.9995], ["Ge", 0.9918, 0.7333, 0.0026], ["Ge", 0.2161, 0.5392, 0.0058], ["Ge", 0.534, 0.2668, 0.0015], ["Ge", 0.7311, 0.0475, 0.9935], ["Ge", 0.4723, 0.7591, 0.9939], ["Ge", 0.7674, 0.4816, 0.0082], ["O", 0.8389, 0.6197, 0.6], ["Al", 0.9254, 0.0809, 0.9162], ["Ta", 0.0152, 0.1625, 0.8264], ["O", 0.6556, 0.5266, 0.8976], ["Al", 0.114, 0.5955, 0.5697], ["Ta", 0.7337, 0.485, 0.8512], ["Al", 0.4826, 0.2209, 0.7044], ["O", 0.713, 0.9305, 0.5465], ["O", 0.4127, 0.4258, 0.7989], ["O", 0.2939, 0.8702, 0.8076], ["O", 0.1984, 0.5814, 0.8791], ["O", 0.8162, 0.0303, 0.949], ["Ta", 0.5975, 0.6034, 0.5033], ["O", 0.7867, 0.2805, 0.7098], ["O", 0.6192, 0.0052, 0.6192], ["O", 0.6536, 0.6236, 0.448], ["Al", 0.8608, 0.6567, 0.542], ["Al", 0.8404, 0.8821, 0.5211], ["Ta", 0.9248, 0.7973, 0.8965], ["O", 0.3647, 0.6244, 0.741], ["O", 0.3935, 0.6624, 0.8377], ["Ta", 0.6763, 0.4104, 0.7074], ["Al", 0.8338, 0.6044, 0.7727], ["Ta", 0.1154, 0.0411, 0.5873], ["O", 0.5582, 0.3027, 0.7447], ["O", 0.4317, 0.492, 0.9036], ["Al", 0.8393, 0.2468, 0.5368], ["Al", 0.5226, 0.3132, 0.8002], ["Al", 0.1975, 0.7577, 0.6212], ["O", 0.9922, 0.9443, 0.8998], ["O", 0.143, 0.1605, 0.8697], ["O", 0.3442, 0.3969, 0.4382], ["O", 0.3511, 0.0418, 0.8726], ["O", 0.9226, 0.9752, 0.7191], ["O", 0.6729, 0.5617, 0.9775], ["O", 0.0722, 0.1241, 0.4516], ["Al", 0.3028, 0.1746, 0.8467], ["O", 0.8613, 0.3782, 0.9805], ["O", 0.9085, 0.7975, 0.5607], ["O", 0.4649, 0.0255, 0.7708], ["O", 0.9941, 0.5812, 0.536], ["O", 0.498, 0.9969, 0.9277], ["Al", 0.3893, 0.819, 0.8459], ["Ta", 0.056, 0.5117, 0.8514], ["O", 0.8586, 0.3918, 0.5598], ["O", 0.9573, 0.018, 0.5957], ["O", 0.6224, 0.3544, 0.5881], ["O", 0.0145, 0.1944, 0.9473], ["O", 0.2781, 0.7463, 0.6665], ["Ta", 0.7402, 0.478, 0.5983], ["O", 0.3656, 0.8986, 0.4463], ["O", 0.4379, 0.8802, 0.5556], ["O", 0.0826, 0.6108, 0.994], ["Ta", 0.7864, 0.0323, 0.6117], ["Ta", 0.6233, 0.9859, 0.7497], ["Al", 0.9177, 0.7504, 0.6167], ["O", 0.1287, 0.4387, 0.5703], ["O", 0.5425, 0.7674, 0.5023], ["O", 0.5303, 0.3305, 0.6674], ["O", 0.5337, 0.7617, 0.6489], ["O", 0.9981, 0.2488, 0.5287], ["O", 0.819, 0.1034, 0.6623], ["O", 0.1781, 0.5487, 0.8049], ["O", 0.7272, 0.5674, 0.5367], ["Ta", 0.3356, 0.5662, 0.7937], ["Al", 0.4055, 0.3392, 0.9206], ["Ta", 0.331, 0.6265, 0.9069], ["O", 0.3, 0.2992, 0.8799], ["Ta", 0.8804, 0.1464, 0.7183], ["O", 0.7776, 0.8219, 0.8747], ["O", 0.5146, 0.2339, 0.9071], ["O", 0.4585, 0.1949, 0.8286], ["O", 0.2385, 0.0306, 0.9483], ["Al", 0.1079, 0.1675, 0.5011], ["O", 0.2711, 0.5783, 0.9562], ["O", 0.7854, 0.157, 0.5755], ["O", 0.3815, 0.9677, 0.651], ["O", 0.0567, 0.434, 0.4819], ["O", 0.5959, 0.5578, 0.6085], ["O", 0.3622, 0.3603, 0.5923], ["O", 0.5448, 0.0778, 0.6988], ["Ta", 0.1742, 0.2804, 0.6976], ["O", 0.7658, 0.4942, 0.7428], ["O", 0.137, 0.0402, 0.5319], ["O", 0.7404, 0.6125, 0.8162], ["O", 0.6741, 0.0509, 0.8613], ["O", 0.6774, 0.8927, 0.7033], ["O", 0.4999, 0.3856, 0.9651], ["O", 0.9495, 0.2366, 0.7711], ["Al", 0.35, 0.9489, 0.9216], ["O", 0.3271, 0.2205, 0.7079], ["Al", 0.5697, 0.9149, 0.526], ["O", 0.398, 0.5435, 0.6493], ["O", 0.7616, 0.2305, 0.4913], ["O", 0.2521, 0.6849, 0.5741], ["Ta", 0.8524, 0.8376, 0.7], ["O", 0.892, 0.4628, 0.8651], ["O", 0.9955, 0.6765, 0.8648], ["O", 0.8509, 0.3993, 0.4393], ["O", 0.6765, 0.8918, 0.7915], ["O", 0.8404, 0.7342, 0.7443], ["O", 0.0657, 0.6841, 0.6102], ["O", 0.5485, 0.0141, 0.4861], ["Al", 0.5629, 0.5285, 0.9416], ["O", 0.0397, 0.1832, 0.6958], ["Ta", 0.5244, 0.0902, 0.8808], ["Ta", 0.3774, 0.738, 0.5362], ["O", 0.2376, 0.1374, 0.7976], ["Ta", 0.3028, 0.0009, 0.7745], ["O", 0.2735, 0.3078, 0.9537], ["O", 0.9579, 0.521, 0.7894], ["O", 0.9145, 0.964, 0.4849], ["O", 0.6515, 0.3659, 0.8239], ["O", 0.5728, 0.5567, 0.7032], ["Ta", 0.4504, 0.6575, 0.687], ["O", 0.8076, 0.7457, 0.4933], ["O", 0.4851, 0.6726, 0.9472], ["O", 0.1718, 0.1886, 0.6035], ["Al", 0.0065, 0.4149, 0.5328], ["O", 0.1289, 0.3827, 0.7379], ["O", 0.3271, 0.8045, 0.8969], ["O", 0.9597, 0.7496, 0.6716], ["O", 0.8154, 0.8662, 0.636], ["O", 0.0716, 0.3515, 0.8243], ["O", 0.2387, 0.2405, 0.4908], ["O", 0.0839, 0.4091, 0.902], ["O", 0.9265, 0.7524, 0.9521], ["Ta", 0.156, 0.2716, 0.9159], ["Al", 0.3109, 0.8822, 0.6893], ["O", 0.9079, 0.1582, 0.8695], ["O", 0.3599, 0.8653, 0.9775], ["O", 0.2318, 0.9645, 0.7247], ["O", 0.283, 0.7232, 0.4893], ["O", 0.4457, 0.8376, 0.7135], ["O", 0.7525, 0.4423, 0.6553], ["O", 0.1796, 0.9074, 0.6116], ["O", 0.7428, 0.0944, 0.753], ["O", 0.5223, 0.8836, 0.8527], ["O", 0.5292, 0.4675, 0.4827], ["O", 0.4621, 0.5996, 0.543], ["Al", 0.0166, 0.3831, 0.7749], ["Ta", 0.5358, 0.9277, 0.6605], ["O", 0.6399, 0.1691, 0.9802], ["Al", 0.2118, 0.3386, 0.6005], ["O", 0.1815, 0.3748, 0.6525], ["Ta", 0.4922, 0.4216, 0.6186], ["Al", 0.6719, 0.9009, 0.8458], ["O", 0.0204, 0.0201, 0.8067]]}, "definitions": "The barrier for holes is the channel's valence edge less the insulator's, and that for electrons is the insulator's conduction edge less the channel's. By our own rule, the glass's valence edge passes over one filled level for every 20 anions, which in oxides usually puts it 0.2 to 0.7 eV under the highest, and with nitrogen can put it further. Its conduction edge passes over up to as many empty levels that are spread over fewer than ten atoms.", "run_times": ["r²SCAN and HSE06 on the channel's crystal in our DFT code (8 atoms): 44 s on 16 vCPUs (Intel Xeon).", "melt, quench and vibrations of the glass with PET-MAD, 6 runs (108 atoms): 1,697 to 1,790 s each on 4 vCPUs (AMD EPYC).", "r²SCAN relaxation of the glass in our DFT code, 6 runs (108 atoms): 125 to 575 s each on 16 vCPUs (AMD EPYC).", "levels of the glass in our DFT code, once with HSE06 and twice with dielectric-dependent PBE0, 6 runs (108 atoms): 189 to 618 s each on 16 vCPUs (AMD EPYC, Intel Xeon).", "melt and quench of the insulator on the channel with PET-MAD, 10 runs (236 atoms): 1,163 to 2,434 s each on 16 vCPUs (AMD EPYC).", "r²SCAN relaxation of the stack in our DFT code, 10 runs (236 atoms): 237 to 800 s each on 16 vCPUs (AMD EPYC, Intel Xeon)."]}